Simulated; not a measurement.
{"material": "amorphous Ta₂O₅ on monolayer MoSe₂", "family": "amorphous insulators on monolayer channels", "design": {"channel": "MoSe2", "host": "Ta", "guest": null, "share": 0.5, "nitrogen": 0}, "what": "one periodic stack of amorphous Ta₂O₅ and monolayer MoSe₂, with two interfaces", "formula": "Mo12Ta34H8O89Se24", "method": "A stack is periodic, with one perfect trigonal prismatic sheet of 12 formula units between the two faces of a film of the insulator. The film was melted and quenched alone by the learned potential PET-MAD, with every mass set to 25 u, and four hydrogens on each face, which extra anions balance (two H₂O in an oxide). Restraints kept it within 21 Å, the anions apart, and each hydrogen on an anion near its face. That potential, with D3's dispersion, laid the sheet on the film and set the stack's height. Then r²SCAN+rVV10 relaxed its atoms for up to about eight steps at Γ, and r²SCAN at one other k-point lined up the sheet and the film's middle by the potentials at their atoms. The insulator's edges are medians over 6 cells of the glass alone, which PET-MAD quenched and r²SCAN relaxed. They are from PBE0 with 1/ε∞ of exact exchange, in one snapshot of PET-MAD's zero-point and 300 K vibrations. The sheet is cut from the 2H crystal, as r²SCAN+rVV10 relaxes that. Its edges are the free sheet's in HSE06, each moved as spin–orbit coupling moves r²SCAN's. The code is our DFT code, but for the crystal, the spin–orbit shifts and the glass's ε∞, which are VASP's.", "check_against_measurements": {"summary": "This method failed its check, against 20 barriers for holes by photoemission on MoS₂ and WS₂ of one or more layers. A change of insulator was 1.31 eV off (root mean square), where 0.5 was allowed and predicting no change gives 1.28. The values were 1.0 eV off, and the worst, one each of TiO₂ and ZnO, 2.5 eV. Three changes of channel on silica were 0.95 eV off, against 0.57. Six conduction edges by internal photoemission were from 0.4 eV too low to 1.4 eV too high. These figures are from before hydrogen was tethered to the anions in the melt. The channel's gap, which the barrier for electrons subtracts, is unchecked, as are the density, the permittivity and the bonds.", "properties": {}}, "caveats": ["The barriers rest on the dipoles of the film's faces, which the potential and the assumed amount of hydrogen set, and the standard errors leave that out. The potential feels no long-range field, and nothing keeps a film unpolarised. So a stack's barriers are for the film's middle, between faces whose own can differ by 2 eV. An insulator that is grown on a sheet may meet it quite differently, and its screening of the sheet's gap isn't included.", "A stack has a gap if r²SCAN gives it over 0.3 eV at its one k-point. The others are averaged in, and the mean is unsound if they are the majority.", "By our own rule, a cell is partly crystallised if its cations' strongest Bragg peak is over half a perfect crystal's. Glassy ones have 0.15 to 0.4 of it, and some lie between.", "The hybrid's gaps of these glasses can miss those of real films by about 2 eV either way. Silica's is 9.9 eV against a measured 8.9 (Afanas'ev and Stesmans, 2000).", "The quick quench leaves defects in some films, such as molecules of water, or silicon with under four anions."], "this_stack": {"electron_barrier_ev": 0.669, "hole_barrier_ev": 3.211, "r2scan_gap_at_one_k_point_ev": 1.733}, "mean_of_all_stacks": {"electron_barrier_ev": 0.66, "hole_barrier_ev": 3.221, "percent_with_a_gap": 100.0}, "partly_crystallised": false, "strongest_bragg_peak_of_the_cations": 0.222, "closest_pair_across_without_hydrogen": {"atoms": "Se–O", "angstrom": 3.04}, "hydrogens_on_no_anion": 0, "oxygens_with_two_or_more_hydrogens": 0, "quench_ps": 14.1, "structure_from_learned_potential": {"lattice_angstrom": [[11.46, 0.0, 0.0], [-5.73, 9.924, 0.0], [0.0, 0.0, 26.294]], "sites_fractional": [["Mo", 0.1558, 0.6654, 0.0669], ["Se", 0.8237, 0.331, 0.0054], ["Se", 0.8235, 0.334, 0.1312], ["Mo", 0.3218, 0.9991, 0.0674], ["Se", 0.9894, 0.6658, 0.004], ["Se", 0.9873, 0.6643, 0.1289], ["Mo", 0.1552, 0.1647, 0.0674], ["Se", 0.8208, 0.8324, 0.005], ["Se", 0.8228, 0.8318, 0.1306], ["Mo", 0.3226, 0.4989, 0.0677], ["Se", 0.9888, 0.1658, 0.005], ["Se", 0.9898, 0.1656, 0.131], ["Mo", 0.4908, 0.8326, 0.0674], ["Se", 0.1558, 0.498, 0.0047], ["Se", 0.1565, 0.5006, 0.1306], ["Mo", 0.4885, 0.332, 0.0678], ["Se", 0.1558, 0.9988, 0.0041], ["Se", 0.1549, 0.9979, 0.1303], ["Mo", 0.6551, 0.6651, 0.0678], ["Se", 0.3222, 0.3322, 0.0046], ["Se", 0.321, 0.3309, 0.1302], ["Mo", 0.8227, 0.9996, 0.0683], ["Se", 0.4892, 0.6654, 0.0046], ["Se", 0.4892, 0.6659, 0.1306], ["Mo", 0.6563, 0.1667, 0.0689], ["Se", 0.3237, 0.8328, 0.0044], ["Se", 0.3244, 0.833, 0.129], ["Mo", 0.8218, 0.4981, 0.0669], ["Se", 0.4895, 0.1654, 0.0052], ["Se", 0.4875, 0.165, 0.131], ["Mo", 0.989, 0.8323, 0.0671], ["Se", 0.6546, 0.4986, 0.0044], ["Se", 0.6558, 0.4985, 0.1303], ["Mo", 0.9899, 0.3324, 0.0683], ["Se", 0.6571, 0.0026, 0.0062], ["Se", 0.6556, 0.9989, 0.1314], ["O", 0.2998, 0.8305, 0.7652], ["O", 0.2431, 0.6924, 0.444], ["O", 0.5338, 0.2637, 0.2622], ["O", 0.3049, 0.8574, 0.3569], ["O", 0.3913, 0.8101, 0.87], ["Ta", 0.6433, 0.4656, 0.6254], ["O", 0.3781, 0.573, 0.4869], ["Ta", 0.0343, 0.2909, 0.4149], ["O", 0.8175, 0.3854, 0.3188], ["O", 0.9517, 0.9348, 0.8861], ["O", 0.9552, 0.6302, 0.5583], ["Ta", 0.2644, 0.499, 0.6123], ["O", 0.1707, 0.981, 0.4037], ["Ta", 0.8691, 0.7486, 0.7165], ["O", 0.3512, 0.8149, 0.2625], ["Ta", 0.546, 0.1809, 0.7182], ["Ta", 0.3128, 0.8817, 0.834], ["Ta", 0.7184, 0.9741, 0.7275], ["O", 0.055, 0.6272, 0.3143], ["Ta", 0.3642, 0.7646, 0.7086], ["O", 0.5994, 0.3886, 0.7008], ["Ta", 0.308, 0.2374, 0.5641], ["O", 0.9868, 0.5077, 0.6564], ["Ta", 0.1897, 0.7999, 0.2928], ["Ta", 0.9644, 0.4817, 0.5882], ["O", 0.1351, 0.7815, 0.223], ["O", 0.7691, 0.5232, 0.3925], ["Ta", 0.0616, 0.8205, 0.5534], ["O", 0.7468, 0.3884, 0.6021], ["O", 0.9539, 0.8996, 0.5499], ["Ta", 0.7712, 0.4286, 0.8544], ["O", 0.436, 0.5843, 0.5891], ["Ta", 0.1884, 0.0787, 0.6941], ["O", 0.4548, 0.5347, 0.3944], ["O", 0.7493, 0.7292, 0.8674], ["O", 0.6097, 0.7766, 0.5253], ["O", 0.3019, 0.5939, 0.7524], ["O", 0.0361, 0.7007, 0.4025], ["O", 0.9009, 0.9687, 0.4456], ["O", 0.3524, 0.0896, 0.7131], ["O", 0.1394, 0.8284, 0.8621], ["O", 0.662, 0.2918, 0.9009], ["O", 0.7479, 0.0639, 0.6608], ["O", 0.6267, 0.8812, 0.9043], ["O", 0.3604, 0.2115, 0.3507], ["O", 0.9635, 0.9992, 0.3332], ["O", 0.4619, 0.3492, 0.6162], ["Ta", 0.3368, 0.5998, 0.4208], ["O", 0.8111, 0.8844, 0.7109], ["Ta", 0.4109, 0.9862, 0.5946], ["O", 0.5266, 0.2529, 0.7818], ["O", 0.4046, 0.4391, 0.2448], ["O", 0.8811, 0.1133, 0.862], ["O", 0.2356, 0.4101, 0.6778], ["Ta", 0.6381, 0.5841, 0.3919], ["O", 0.9429, 0.8153, 0.7908], ["O", 0.5446, 0.8136, 0.7136], ["O", 0.5768, 0.4768, 0.3269], ["O", 0.7603, 0.2924, 0.694], ["O", 0.6268, 0.4695, 0.8416], ["O", 0.4249, 0.3788, 0.52], ["O", 0.7792, 0.4316, 0.7804], ["O", 0.6247, 0.9681, 0.4503], ["Ta", 0.5294, 0.5741, 0.5219], ["O", 0.0188, 0.2364, 0.4826], ["Ta", 0.6654, 0.2278, 0.2949], ["O", 0.5891, 0.0574, 0.7426], ["O", 0.6593, 0.5726, 0.57], ["O", 0.7177, 0.1552, 0.2487], ["O", 0.7047, 0.9034, 0.8003], ["O", 0.1588, 0.9433, 0.3036], ["Ta", 0.772, 0.9187, 0.8638], ["O", 0.0213, 0.411, 0.7542], ["Ta", 0.9557, 0.7885, 0.8572], ["Ta", 0.5828, 0.4477, 0.7699], ["O", 0.1398, 0.3276, 0.8128], ["Ta", 0.7321, 0.1951, 0.624], ["O", 0.1377, 0.5275, 0.5701], ["Ta", 0.5059, 0.9434, 0.3876], ["O", 0.273, 0.6442, 0.6569], ["O", 0.887, 0.5999, 0.8796], ["O", 0.8976, 0.3623, 0.8486], ["Ta", 0.6183, 0.9385, 0.5198], ["O", 0.738, 0.7639, 0.377], ["O", 0.8096, 0.0344, 0.5369], ["Ta", 0.2421, 0.4111, 0.7489], ["O", 0.5444, 0.1526, 0.6427], ["Ta", 0.9262, 0.5265, 0.3703], ["O", 0.8782, 0.1568, 0.3847], ["O", 0.8585, 0.1423, 0.7598], ["O", 0.7035, 0.6287, 0.7554], ["O", 0.5623, 0.1014, 0.3462], ["O", 0.2076, 0.1295, 0.6283], ["O", 0.3832, 0.1149, 0.5607], ["Ta", 0.8231, 0.9647, 0.3761], ["Ta", 0.9685, 0.0531, 0.5068], ["O", 0.782, 0.635, 0.6605], ["O", 0.4328, 0.8746, 0.547], ["Ta", 0.435, 0.3324, 0.2949], ["O", 0.0451, 0.8996, 0.6944], ["Ta", 0.9069, 0.4592, 0.7247], ["O", 0.1452, 0.8522, 0.4934], ["O", 0.1674, 0.1986, 0.7337], ["O", 0.9524, 0.4127, 0.4127], ["O", 0.1866, 0.457, 0.3903], ["O", 0.2065, 0.8796, 0.5973], ["O", 0.2263, 0.2148, 0.2832], ["O", 0.6671, 0.9488, 0.3496], ["O", 0.6231, 0.0842, 0.5694], ["O", 0.4155, 0.0667, 0.8464], ["Ta", 0.9542, 0.2552, 0.814], ["O", 0.4043, 0.9675, 0.4392], ["Ta", 0.166, 0.0837, 0.3507], ["O", 0.3953, 0.9035, 0.6603], ["O", 0.1588, 0.124, 0.5202], ["O", 0.2111, 0.3324, 0.5811], ["O", 0.8946, 0.291, 0.5853], ["O", 0.9592, 0.6415, 0.731], ["O", 0.6371, 0.5904, 0.4648], ["O", 0.4119, 0.431, 0.766], ["O", 0.1299, 0.2051, 0.3908], ["Ta", 0.2111, 0.8361, 0.4255], ["O", 0.4497, 0.757, 0.3827], ["H", 0.4726, 0.5307, 0.2377], ["H", 0.1762, 0.2306, 0.2575], ["H", 0.1913, 0.7674, 0.1994], ["H", 0.4291, 0.8299, 0.2815], ["H", 0.6787, 0.6395, 0.8568], ["H", 0.4554, 0.1444, 0.8218], ["H", 0.5667, 0.2274, 0.8988], ["H", 0.5302, 0.852, 0.8932]]}, "structure_after_r2scan": {"lattice_angstrom": [[11.46, 0.0, 0.0], [-5.73, 9.924, 0.0], [0.0, 0.0, 26.294]], "sites_fractional": [["Mo", 0.1429, 0.7141, 0.0595], ["Se", 0.8105, 0.381, 0.9975], ["Se", 0.8093, 0.3814, 0.1234], ["Mo", 0.3091, 0.0474, 0.0602], ["Se", 0.9767, 0.7161, 0.9962], ["Se", 0.9757, 0.714, 0.1226], ["Mo", 0.1423, 0.2129, 0.0605], ["Se", 0.809, 0.8813, 0.9975], ["Se", 0.809, 0.8805, 0.123], ["Mo", 0.3084, 0.5461, 0.0605], ["Se", 0.9767, 0.2146, 0.9971], ["Se", 0.9755, 0.2134, 0.1237], ["Mo", 0.4777, 0.8806, 0.0593], ["Se", 0.1426, 0.5465, 0.9968], ["Se", 0.1426, 0.5479, 0.1236], ["Mo", 0.4754, 0.3797, 0.0605], ["Se", 0.1436, 0.048, 0.9968], ["Se", 0.1425, 0.0463, 0.1238], ["Mo", 0.6418, 0.7126, 0.0599], ["Se", 0.3086, 0.3794, 0.9973], ["Se", 0.3087, 0.3794, 0.1238], ["Mo", 0.8088, 0.0482, 0.0601], ["Se", 0.4737, 0.7104, 0.9972], ["Se", 0.4762, 0.7138, 0.1233], ["Mo", 0.6423, 0.214, 0.0604], ["Se", 0.3103, 0.8815, 0.9963], ["Se", 0.3123, 0.8811, 0.1218], ["Mo", 0.8095, 0.548, 0.0596], ["Se", 0.4753, 0.2133, 0.9972], ["Se", 0.4755, 0.2134, 0.1238], ["Mo", 0.9768, 0.8815, 0.0599], ["Se", 0.6412, 0.5454, 0.9966], ["Se", 0.6429, 0.5468, 0.1233], ["Mo", 0.9766, 0.381, 0.0605], ["Se", 0.6431, 0.0497, 0.9968], ["Se", 0.6422, 0.0469, 0.1235], ["O", 0.2991, 0.8151, 0.7659], ["O", 0.2714, 0.7021, 0.4446], ["O", 0.5412, 0.262, 0.2624], ["O", 0.3079, 0.8578, 0.3575], ["O", 0.3926, 0.7899, 0.8695], ["Ta", 0.6454, 0.4523, 0.6282], ["O", 0.3985, 0.5774, 0.4826], ["Ta", 0.0468, 0.2834, 0.4172], ["O", 0.8232, 0.3775, 0.3225], ["O", 0.9522, 0.9121, 0.8896], ["O", 0.9585, 0.622, 0.5618], ["Ta", 0.2607, 0.4846, 0.6143], ["O", 0.1756, 0.9761, 0.4049], ["Ta", 0.8724, 0.7309, 0.7218], ["O", 0.3505, 0.7789, 0.2718], ["Ta", 0.5484, 0.1656, 0.7205], ["Ta", 0.3086, 0.8587, 0.8358], ["Ta", 0.7215, 0.9564, 0.7314], ["O", 0.0562, 0.6176, 0.3145], ["Ta", 0.368, 0.7521, 0.7106], ["O", 0.6016, 0.3715, 0.7036], ["Ta", 0.3096, 0.2259, 0.567], ["O", 0.9861, 0.4936, 0.6589], ["Ta", 0.193, 0.7872, 0.2927], ["Ta", 0.9601, 0.4686, 0.5909], ["O", 0.1525, 0.7758, 0.2221], ["O", 0.7868, 0.5212, 0.3987], ["Ta", 0.0662, 0.8121, 0.5554], ["O", 0.7475, 0.3739, 0.6038], ["O", 0.9585, 0.8919, 0.5526], ["Ta", 0.7673, 0.4022, 0.856], ["O", 0.4306, 0.571, 0.5894], ["Ta", 0.1893, 0.0637, 0.6962], ["O", 0.4729, 0.541, 0.3927], ["O", 0.7439, 0.7096, 0.8724], ["O", 0.6163, 0.7671, 0.5322], ["O", 0.3076, 0.5823, 0.7543], ["O", 0.0546, 0.6931, 0.4044], ["O", 0.9098, 0.9589, 0.448], ["O", 0.3546, 0.0752, 0.7134], ["O", 0.1347, 0.7999, 0.8641], ["O", 0.6599, 0.2501, 0.8954], ["O", 0.7524, 0.0469, 0.6643], ["O", 0.6277, 0.8766, 0.9053], ["O", 0.366, 0.2007, 0.3526], ["O", 0.9687, 0.9934, 0.3347], ["O", 0.4628, 0.3378, 0.62], ["Ta", 0.3509, 0.6032, 0.4163], ["O", 0.8147, 0.8674, 0.7148], ["Ta", 0.4157, 0.9753, 0.5957], ["O", 0.5251, 0.2334, 0.7839], ["O", 0.4077, 0.4451, 0.2578], ["O", 0.8881, 0.0964, 0.8652], ["O", 0.2335, 0.3955, 0.6799], ["Ta", 0.652, 0.5782, 0.3955], ["O", 0.9352, 0.7848, 0.7961], ["O", 0.5483, 0.7981, 0.7165], ["O", 0.5914, 0.4603, 0.3336], ["O", 0.7633, 0.2755, 0.6965], ["O", 0.6236, 0.4446, 0.8436], ["O", 0.424, 0.37, 0.5234], ["O", 0.779, 0.4128, 0.7819], ["O", 0.6155, 0.9322, 0.4493], ["Ta", 0.5309, 0.5646, 0.5241], ["O", 0.0337, 0.2293, 0.4847], ["Ta", 0.6724, 0.2249, 0.2947], ["O", 0.5907, 0.0407, 0.7448], ["O", 0.6598, 0.5598, 0.5737], ["O", 0.7287, 0.1574, 0.2485], ["O", 0.7121, 0.8899, 0.804], ["O", 0.1616, 0.9323, 0.3036], ["Ta", 0.7743, 0.9012, 0.8686], ["O", 0.0321, 0.3939, 0.7528], ["Ta", 0.9515, 0.7614, 0.8633], ["Ta", 0.5804, 0.4301, 0.7724], ["O", 0.1453, 0.3136, 0.816], ["Ta", 0.7353, 0.1768, 0.6272], ["O", 0.1339, 0.5121, 0.5731], ["Ta", 0.5081, 0.9328, 0.3842], ["O", 0.273, 0.6299, 0.6596], ["O", 0.8778, 0.5716, 0.8843], ["O", 0.9059, 0.3501, 0.8474], ["Ta", 0.6179, 0.9228, 0.52], ["O", 0.751, 0.7575, 0.3801], ["O", 0.8119, 0.0276, 0.5347], ["Ta", 0.2399, 0.398, 0.751], ["O", 0.549, 0.1393, 0.6446], ["Ta", 0.936, 0.5179, 0.3725], ["O", 0.885, 0.1482, 0.3905], ["O", 0.8599, 0.1271, 0.7631], ["O", 0.7015, 0.6106, 0.758], ["O", 0.5675, 0.0914, 0.3442], ["O", 0.2064, 0.1138, 0.6301], ["O", 0.3906, 0.1076, 0.5635], ["Ta", 0.8304, 0.9579, 0.3785], ["Ta", 0.9732, 0.0433, 0.509], ["O", 0.7848, 0.6184, 0.665], ["O", 0.4333, 0.8645, 0.5461], ["Ta", 0.4439, 0.3267, 0.2986], ["O", 0.0477, 0.8835, 0.6999], ["Ta", 0.9112, 0.4413, 0.7279], ["O", 0.1501, 0.8422, 0.4952], ["O", 0.1681, 0.1834, 0.7353], ["O", 0.9654, 0.4058, 0.4143], ["O", 0.1991, 0.4535, 0.3924], ["O", 0.2111, 0.8712, 0.5996], ["O", 0.2357, 0.203, 0.2827], ["O", 0.676, 0.9429, 0.3513], ["O", 0.6253, 0.0657, 0.5725], ["O", 0.4116, 0.044, 0.8486], ["Ta", 0.9591, 0.2366, 0.8177], ["O", 0.4178, 0.9701, 0.4374], ["Ta", 0.172, 0.0737, 0.3493], ["O", 0.4033, 0.8889, 0.6606], ["O", 0.1657, 0.1114, 0.5226], ["O", 0.209, 0.3173, 0.5837], ["O", 0.8961, 0.277, 0.5891], ["O", 0.9638, 0.6234, 0.7345], ["O", 0.6418, 0.5779, 0.4684], ["O", 0.4111, 0.4157, 0.7671], ["O", 0.1379, 0.2001, 0.3889], ["Ta", 0.223, 0.8381, 0.427], ["O", 0.4428, 0.7468, 0.3676], ["H", 0.4721, 0.5386, 0.2518], ["H", 0.188, 0.2253, 0.2581], ["H", 0.1971, 0.7436, 0.1996], ["H", 0.4068, 0.7742, 0.2985], ["H", 0.6727, 0.62, 0.8625], ["H", 0.4466, 0.1221, 0.8246], ["H", 0.5702, 0.1735, 0.8905], ["H", 0.5313, 0.8423, 0.8926]]}, "definitions": "The barrier for holes is the channel's valence edge less the insulator's, and that for electrons is the insulator's conduction edge less the channel's. By our own rule, the glass's valence edge passes over one filled level for every 20 anions, which in oxides usually puts it 0.2 to 0.7 eV under the highest, and with nitrogen can put it further. Its conduction edge passes over up to as many empty levels that are spread over fewer than ten atoms.", "run_times": ["r²SCAN and HSE06 on the channel in our DFT code, 2 runs (3 to 12 atoms): 10 to 58 s each on 16 vCPUs (AMD EPYC).", "melt, quench and vibrations of the glass with PET-MAD, 6 runs (98 atoms): 900 to 1,981 s each on 4 vCPUs (AMD EPYC, Intel Xeon).", "r²SCAN relaxation of the glass in our DFT code, 6 runs (98 atoms): 135 to 507 s each on 16 vCPUs (AMD EPYC, Intel Xeon).", "levels of the glass in our DFT code, once with HSE06 and twice with dielectric-dependent PBE0, 6 runs (98 atoms): 205 to 414 s each on 16 vCPUs (AMD EPYC).", "melt and quench of the film with PET-MAD, 16 runs (131 atoms): 1,099 to 2,170 s each on 4 vCPUs (AMD EPYC, Intel Xeon).", "relaxation of the sheet on the film with PET-MAD and D3, 16 runs (167 atoms): 329 to 909 s each on 4 vCPUs (AMD EPYC, Intel Xeon).", "r²SCAN+rVV10 relaxation of the stack in our DFT code, 16 runs (167 atoms): 90 to 178 s each on 16 vCPUs (AMD EPYC)."]}